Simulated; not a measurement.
{"formula": "Al2SiO5", "space_group": "Pnma", "property": "point defect", "of": {"defect": "Al vacancy", "site": ["Al", "4a", 0, 0, 0]}, "method": {"name": "HSE06 supercell at one k-point, with the atoms held where r²SCAN left them after a search in PBEsol, and corrected for its size", "program": "VASP 6.6.1, with our DFT code for the band gap and the permittivities, and pydefect 0.10.1 for the correction", "known_error": "This sort of defect wasn't checked systematically, but donors' levels deeper than 0.1 eV were 0.3 eV from measured ones on average, and anion vacancies' 0.5 eV; it binds localised holes less deeply than our study in r²SCAN, by up to 2 eV in the widest gaps."}, "notes": ["At a charge of −1 or above, the vacancy's holes can bond the anions around it in many ways. So further starting structures brought those anions together, or moved one towards the empty site. The most promising new structures, if any, were also relaxed in r²SCAN, and count where it finds them clearly lower. A still lower one isn't ruled out.", "Only the nearest neighbours are listed, so longer bonds may be left out.", "The remaining notes are on the crystal's structure and ground state.", "The gap in r²SCAN is typically 20 to 30% too narrow, by our tests."], "caution": "Some of these results are doubtful; see the notes after them.", "values": {"host_band_gap_eV": 7.07, "stable_charges": null, "transition_levels": [{"charges": "+2/+1", "above_valence_band_eV": null, "below_conduction_band_eV": null}, {"charges": "+1/0", "above_valence_band_eV": null, "below_conduction_band_eV": null}, {"charges": "0/-2", "above_valence_band_eV": null, "below_conduction_band_eV": null}, {"charges": "-2/-3", "above_valence_band_eV": 3.03, "below_conduction_band_eV": 4.04}]}, "structure": {"cell": {"a": 7.68, "b": 5.767, "c": 7.499}, "sites": [["Al", "4a", 0, 0, 0], ["Al", "4c", 0.1549, 0.25, 0.3575], ["Si", "4c", 0.3403, 0.25, 0.8464], ["O", "4c", 0.0017, 0.25, 0.5231], ["O", "4c", 0.0665, 0.25, 0.1431], ["O", "4c", 0.4091, 0.25, 0.6399], ["O", "8d", 0.2227, 0.0143, 0.8742]], "relaxed_in": "r²SCAN", "starting_structure": "a measured one from the Crystallography Open Database"}, "ground_state": {"method": "r²SCAN", "program": "our DFT code", "energy_above_hull_meV_per_atom": 0, "magnetic_order": "none"}, "notes_on_the_results": {"notes": ["Charges from +3 to −3 were calculated, in a supercell of 64 atoms whose images lie 9.5 Å apart. There, at one mean-value k-point, away from Γ, VASP relaxed 61 defect structures with PBEsol, and then, with r²SCAN, the best at each charge that the defect held. A relaxation stops, often at its first step in the second functional, once it is predicted to gain under 4 meV more in the first or 8 meV in the second, and that gain is counted. One that runs out of steps may have up to 50 meV left. The size correction (after Kumagai and Oba) uses a static permittivity of 6.5 to 7.5 by axis. Of two sites it is on the one that is lowest at a charge of −3, by 0.69 eV in PBEsol. Its other charges were started only there, and on another site its levels may differ.", "VASP then ran HSE06 on five of the defect's structures and on the perfect cell, with the atoms held. Those are the states that were stable in r²SCAN or might become so, and the hybrid hasn't tested any other charge. The valence-band top is the perfect cell's highest level, moved by r²SCAN's step from its k-point to the true top, and the gap of 7.1 eV is HSE06's by our DFT code.", "As the Fermi level rises through the gap, the defect's charge seems to go from +2 to +1, then 0, then −2, then −3. (+2/+1) isn't settled, and came out 0.65 eV above the valence-band top and 6.42 eV below the conduction-band bottom. (+1/0) isn't settled, and came out 1.80 eV above the valence-band top and 5.27 eV below the conduction-band bottom. (0/−2) isn't settled: at a charge of −1, a further hole may well be held like the one before it, but this method can't show by how much. Whatever that state's energy, the charges 0 and −2 cross 1.81 eV above the valence-band top and 5.26 eV below the conduction-band bottom. The charge of 0 may not be stable at all, since the state at a charge of −1 may lie lower. (−2/−3) lies 3.03 eV above the valence-band top and 4.04 eV below the conduction-band bottom.", "Counting from the valence-band top, the study from r²SCAN's energies, in the same gap, has (+2/+1) at 0.76 eV; (+1/−2) unsettled at 1.47 eV; (−2/−3) at 4.05 eV. That study's energy at a charge of −2 isn't plain r²SCAN's, whose self-interaction tends to spread a carrier. The trapped hole's energy is taken from its orbital, as calculated in the same structure without that carrier. Not all of that study's levels are settled.", "At a charge of −3, its 6 nearest O (at first 1.87 to 1.95 Å away) move by 0.1 to 0.3 Å outwards. At a charge of −2, with one unpaired electron and 84% of the atoms' spin on one O, its 6 nearest O (at first 1.87 to 1.95 Å away) move by 0.1 to 0.4 Å outwards. At a charge of 0, with one unpaired electron and 84% of the atoms' spin on one O, one Si atom nearby moves 1.0 Å, and then has 4 O at 1.56 to 1.71 Å, and two O have formed a bond of 1.52 Å. At a charge of +1, one O atom nearby moves 1.7 Å, into the empty site, and then has 2 O at 1.38 to 1.67 Å. At a charge of +2, with one unpaired electron and 83% of the atoms' spin on one O, one O atom nearby moves 1.7 Å, into the empty site, and then has 1 O at 1.36 Å.", "At a charge of +1, HSE06 leaves a force of 1.2 eV/Å, net of any in the perfect cell, on an atom, so that state might gain up to some tenths of an eV by relaxing. With self-interaction taken out, the study in r²SCAN traps a hole 4.05 eV from the valence-band top, at a charge of −2. Methods can differ by half an eV or more on such a carrier, even on one structure.", "HSE06 often makes so wide a gap too narrow, by a few tenths of an eV or, in the widest, by over 2 eV, so levels may lie further from one edge or both than is given, and one just inside the true gap may be missed.", "Another form of this crystal is 5 meV per atom lower, so this one may be unstable to a distortion that this supercell can't hold."]}, "run_times": {"this_property": ["Our DFT code, r²SCAN single point (32 atoms, 36 k-points): 11 s on 4 vCPUs (AMD EPYC).", "Our DFT code, HSE06 single point with band energies (32 atoms, 16 k-points, bands at 2 k-points): 62 s on 16 vCPUs (AMD EPYC).", "Our DFT code, r²SCAN single point with band energies (32 atoms, 54 k-points, bands at 4 k-points): 15 s on 4 vCPUs (AMD EPYC).", "Our DFT code, r²SCAN DFPT Γ-point phonons, permittivity and Born charges with their ground state (32 atoms, 36 k-points, further k-points of its own for the field's response): 47 s on 16 vCPUs (AMD EPYC).", "pydefect, finite-size charge corrections, 75 runs: 2 to 5 s each on 4 vCPUs, summing to 3.2 min.", "Its runs, timed or not, include those on the perfect crystal, and the semilocal search for the defect's structures."]}}